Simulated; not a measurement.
{"formula": "SrAu8Bi3", "space_group": "P3m1", "property": "optical response and colour of a metal", "method": {"name": "r²SCAN", "program": "dft", "known_error": "In our tests on 21 metals, its reflectance near 633 nm missed the measured one by 4 percentage points in the median, but by 19 to 28 in copper, TiN and AuAl₂, and in an earlier test by 38 in VN."}, "notes": ["The spectrum is that of independent particles, without local fields or spin–orbit coupling. The free electrons' damping isn't calculated, but taken as 0.1 eV. The transitions between bands are smeared by 0.1 eV, and their lifetimes, which would smooth peaks and dips, are left out.", "A reflectance is a flat surface's at normal incidence, and the colour is that of its mirror reflection in daylight. They and ε are means over polarisations. The film is free-standing and has that mean ε, and the sunlight is AM1.5G. The sphere is far smaller than the wavelength, and a value for a range is a mean over photon energy.", "r²SCAN puts the filled d bands of Au too high, so any transitions from them begin too low, in a true metal by some tenths of an eV.", "The lowest plasmon is taken as the first energy at which ε₁ rises through zero with an ε₂ under 2, or under 5 if that zero is sharp. The strongest peak of energy loss can lie far higher. Over 8 eV ε₁ often grazes zero, so the plasmon can be many eV wide, and another zero could have counted. Its energy hasn't been tested against measurement."], "caution": "The crystal's structure or ground state is in some doubt; see the notes after the results.", "structure": {"cell": {"a": 5.717, "c": 9.331}, "sites": [["Sr", "1a", 0, 0, 0], ["Au", "1b", "1/3", "2/3", 0.066], ["Au", "1b", "1/3", "2/3", 0.5688], ["Au", "3d", 0.165, 0.835, 0.3147], ["Au", "3d", 0.5023, 0.4977, 0.821], ["Bi", "1a", 0, 0, 0.599], ["Bi", "1c", "2/3", "1/3", 0.1529], ["Bi", "1c", "2/3", "1/3", 0.534]], "relaxed_in": "r²SCAN", "starting_structure": "a calculated one from the Alexandria database"}, "values": {"unscreened_plasma_energy_of_free_electrons_eV": 3.05, "least_unscreened_plasma_energy_over_polarisations_eV": 2.56, "polarisation_of_plasmon_and_onset": "across c", "lowest_plasmon_eV": 10.88, "interband_onset_eV": null, "reflectance_percent": {"450 nm": 60, "550 nm": 62, "633 nm": 65, "650 nm": 65}, "permittivity_at_633_nm": {"ε1": -7.8, "ε2": 31}, "interband_ε2": {"0.5 eV": 55, "0.75 eV": 43, "1 eV": 40, "1.25 eV": 50, "1.5 eV": 41, "2 eV": 29, "3 eV": 14, "5 eV": 6.1}, "plasmonic_quality_−ε1/ε2_at_633_nm": 0.25, "colour_CIELAB": {"L*": 83, "a*": 1, "b*": 2, "C*": 2}, "sunlight_absorbed_by_an_opaque_piece_percent": 37, "daylight_through_a_10_nm_film_percent": 17, "width_of_hyperbolic_range_eV": 0.0, "absorption_of_a_small_sphere_in_water_um2_per_um3": {"400 to 700 nm": 13, "700 to 1350 nm": 3.4}, "mean_interband_ε2_from_800_to_2500_nm": 45}, "ground_state": {"method": "r²SCAN", "program": "dft", "energy_above_hull_meV_per_atom": 53, "magnetic_order": "none"}, "notes_on_the_results": {"notes": ["The free electrons' plasma energy is 3.05 eV (3.3 across c and 2.6 along c). The plasmon is given for light polarised across c, where the crystal conducts best. That polarisation's ε₁ first rises through zero at 0.60 eV, but with an ε₂ of 53 that is too damped to count as a plasmon. The lowest zero that is sharp, or has little loss, is the plasmon at 10.88 eV.", "For light polarised across c, the ε₂ of the transitions between bands is already over 1 at 0.3 eV, the lowest energy that is looked at, so no onset is given. A clear window, in which it stays under 1 just above the plasmon, is looked for only where the plasmon lies under 5 eV.", "At 633 nm, depending on the polarisation, it reflects 63% across c and 69% along c, a contrast of 7 points by the unrounded values.", "The absorption of a small sphere of it in water has no strong, clear peak between 0.5 and 5 eV, but rises to 85 μm² per μm³ by 5 eV. The sphere's plasmon needs ε₁ near −3.5 and a small ε₂.", "From 0.3 eV, the lowest energy that is looked at, to 0.60 eV, ε₁ is negative for one polarisation and positive for another, and that is the widest of several such stretches. But to count as hyperbolic it has to be larger in size than ε₂ in both, and no such range is 0.05 eV wide. Within that stretch it comes nearest at 0.30 eV, where ε is −30 + 107i across c and 24 + 65i along c.", "The remaining notes are on the crystal's structure and ground state.", "Another structure of this formula, one from Alexandria in space group R3m, lies 16 meV per atom below the crystal.", "Spin–orbit coupling takes the ground state's density of states at the Fermi level from 0.21 to 0.27 per eV per atom."]}, "run_times": {"this_property": ["r²SCAN single point with independent-particle optics (12 atoms, 288 k-points, 186 bands, k·p interpolation between the k-points): 4.4 min on 4 vCPUs (Intel Xeon)."]}}